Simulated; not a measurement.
{"formula": "LaSnTe", "space_group": "I4/mmm", "property": "plasma frequency and Fermi velocity", "method": {"name": "r²SCAN+rVV10", "program": "The DFT code and BoltzTraP2 26.3.1", "known_error": "In our tests on 28 metals, its plasma frequencies missed the measured ones by 13% in the median and were mostly too high, most of all in the magnets Fe and FeSn, at 1.7 and 2.6 times the measured."}, "notes": ["BoltzTraP2 interpolated the bands from 1826 irreducible k-points. The sums over the Fermi surface are at 300 K, without spin–orbit coupling. The plasma frequency is Drude's, unscreened. All electrons are taken to have one mean free path λ, which isn't calculated. Correlations that make electrons heavier are left out."], "values": {"plasma_frequency_eV": 4.28, "rms_fermi_velocity_1e5_m_per_s": 6.23, "resistivity_times_mean_free_path_1e-16_ohm_m2": 21.1, "lowest_plasma_frequency_eV": 1.59, "highest_plasma_frequency_eV": 5.12, "resistivity_times_mean_free_path_along_best_axis_1e-16_ohm_m2": 15.4, "resistivity_times_mean_free_path_along_worst_axis_1e-16_ohm_m2": 81.8}, "structure": {"cell": {"a": 4.364, "c": 19.805}, "sites": [["La", "4e", 0, 0, 0.142], ["Sn", "4c", 0, 0.5, 0], ["Te", "4e", 0, 0, 0.312]], "relaxed_in": "r²SCAN+rVV10", "starting_structure": "a calculated one from the Alexandria database"}, "ground_state": {"method": "r²SCAN+rVV10", "program": "dft", "energy_above_hull_meV_per_atom": 54, "magnetic_order": "none"}, "notes_on_the_results": {"notes": ["The plasma frequency is 5.12 eV in the ab plane and 1.59 along c, with a root mean square of 4.28. On their own k-mesh, these sums have 0.57 states per eV and atom at the Fermi level.", "The resistivity times λ is 15.4 × 10⁻¹⁶ Ω m² in the ab plane and 81.8 along c, with a harmonic mean of 21.1."]}, "run_times": {"this_property": ["r²SCAN+rVV10 single point with band energies, 2 runs (6 atoms, 243 k-points): 15 s (bands at 60 k-points) and 26 s (bands at 108 k-points) on 4 vCPUs (Intel Xeon).", "r²SCAN+rVV10 single point with band energies, 7 runs (6 atoms, 243 k-points): from 10 s (bands at 320 k-points) to 19 s (bands at 684 k-points) on 16 vCPUs, summing to 1.7 min.", "BoltzTraP2, band interpolation and Boltzmann transport, 5 runs (6 atoms, 4 bands): from 6 s (60 irreducible k-points) to 22 s (1,826 irreducible k-points) on 4 vCPUs (AMD EPYC), summing to 47 s.", "Together these used 33 vCPU-minutes."]}}